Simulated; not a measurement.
{"formula": "Mn6Ge2N", "space_group": "P-4m2", "property": "Bader charges", "method": {"name": "r²SCAN, with Bader's analysis of the density", "program": "our DFT code", "known_error": "In our tests on over 100 crystals, our DFT code's and VASP's mean charges of an element differed by 0.01 e in the median, and by about 0.3 e at most, in perchlorates, where our DFT code's match a calculation with all the electrons."}, "notes": ["Sites are numbered by element in the order of the structure's list, and are given only where an element's atoms differ by 0.05 e or more.", "A Bader charge is not an oxidation state: in a salt it's usually smaller, and in an alloy it also counts how the atoms share the space.", "Our own script averages the atoms' charges, and gives any maximum of the density on a bond between two like atoms of a non-metal or metalloid to those atoms.", "Electrons between the atoms, as in an electride, count as an atom's unless the density has a maximum there.", "The remaining notes are on the crystal's structure and ground state.", "A non-collinear magnetic order, of which none was calculated, may be lower.", "r²SCAN can give a metal moments that are too large, or that the real one lacks, and can choose the wrong order.", "r²SCAN's large moments on Mn made several metals' volumes over 5% too large in our tests."], "structure": {"cell": {"a": 3.946, "c": 7.921}, "sites": [["Mn", "2e", 0, 0, 0.2565], ["Mn", "2g", 0, 0.5, 0.0154], ["Mn", "2g", 0, 0.5, 0.4899], ["Ge", "2f", 0.5, 0.5, 0.2658], ["N", "1a", 0, 0, 0]], "relaxed_in": "r²SCAN", "starting_structure": "a calculated one, made by putting other elements into a structure from the Materials Project or the Crystallography Open Database and relaxing it with the learned potential PET-OMat"}, "values": {"mean_charges_e": {"Mn": 0.6, "Ge": -0.96, "N": -1.69}, "charges_of_unlike_sites_e": {"Mn1": 0.56, "Mn2": 0.88, "Mn3": 0.37}, "mean_basin_volumes_Å3": {"Mn": 12.2, "Ge": 20.2, "N": 9.9}}, "ground_state": {"method": "r²SCAN", "program": "our DFT code", "energy_above_hull_meV_per_atom": 20, "magnetic_order": "antiferromagnetic"}, "notes_on_the_results": {"notes": ["The remaining notes are on the crystal's structure and ground state.", "The crystal's relaxation began in space group P4/mmm with 9 atoms in the primitive cell, and didn't keep that symmetry."]}, "run_times": {"this_property": ["Our DFT code, r²SCAN single point with Bader charges (18 atoms, 392 k-points, spin-polarised): 53 s on 16 vCPUs (AMD EPYC)."]}}